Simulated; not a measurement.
{"formula": "YSc2Mg3", "space_group": "P4/mmm", "property": "orbital make-up of the electronic states", "method": {"name": "r²SCAN, with Löwdin's projections of the states", "program": "our DFT code", "known_error": "In our tests on 61 crystals, our DFT code and VASP agreed within 0.05 eV on a centre and 1 point on a share nine times in ten, but another choice of orbitals often changes a share by 10 to 60% of itself, and typically moves a centre by 0.1 eV, or by 0.3 for an early metal's d and 0.7 for a metal's p."}, "notes": ["Our DFT code projects the states on free atoms' orbitals, made orthogonal by Löwdin's method, and our own script averages over energy, so counts and shares are approximate.", "A shell's centre is the mean energy of the middle 80% of its filled states, over all its element's atoms, and its marks are the means around their 10% and 90% points. Its count includes its share of the bonds, so a formally empty shell has one too.", "Energies are from the Fermi level, and states are counted down to −17 eV. A shell may have gaps between its marks, so its centre is a mean and needn't be a level. Weight in a distant band can pull a mark far out, and the centre too.", "Densities of states are of both spins, and are converged to about 5%, except beside narrow peaks and in dips. Those at the Fermi level are averaged over about 0.1 eV, so beside a steep edge they take in its tail.", "The rest of the states lies in shells that aren't named, such as most elements' outer s, or in no orbital, as between the atoms. Most metals' empty p shells aren't projected on, so their neighbours' counts and shares take in part of that weight.", "The d shells of Y and Sc are wide enough to take in part of the neighbours' states, so their weight in the filled states and at the Fermi level can be too high."], "caution": "The crystal's structure or ground state is in some doubt; see the notes after the results.", "values": {"filled_shells": {"Y 4d": {"electrons_per_atom": 2.5, "centre_eV": -1.1, "lower_mark_eV": -2.8, "upper_mark_eV": -0.2}, "Sc 3d": {"electrons_per_atom": 2.0, "centre_eV": -0.88, "lower_mark_eV": -2.5, "upper_mark_eV": -0.1}}, "states_at_the_fermi_level_per_eV_per_atom": 1.01, "mean_states_per_eV_per_atom_in_ranges_from_the_fermi_level": {"−1.5 to 0 eV": 0.83, "−0.3 to 0 eV": 1.13, "0 to 0.3 eV": 0.9, "0 to 1.5 eV": 0.91}, "shares_at_the_fermi_level_percent": {"Sc 3d": 52, "Y 4d": 25, "the rest": 23}, "states_at_the_fermi_level_per_eV_per_atom_of_its_element": {"Y 4d": 1.53, "Sc 3d": 1.57}}, "structure": {"cell": {"a": 3.67, "c": 11.039}, "sites": [["Y", "1a", 0, 0, 0], ["Sc", "2g", 0, 0, 0.3405], ["Mg", "1d", 0.5, 0.5, 0.5], ["Mg", "2h", 0.5, 0.5, 0.1836]], "relaxed_in": "r²SCAN", "starting_structure": "a calculated one from the Alexandria database"}, "ground_state": {"method": "r²SCAN", "program": "our DFT code", "energy_above_hull_meV_per_atom": 10, "magnetic_order": "ferrimagnetic", "kind_of_order_is_decided_in_this_method": false}, "notes_on_the_results": {"notes": ["Within 1.5 eV of the Fermi level the density of states, per eV and atom and averaged over about 0.1 eV, is highest (1.64) at the upper end of that range. Within 1.5 eV of the Fermi level it is lowest (0.43) at the lower end of that range.", "The remaining notes are on the crystal's structure and ground state.", "The magnetic order is undecided, since the lowest states are too close to rank with confidence. DFT often gives a metal weak moments that the real one lacks, so this one's may not be real."]}, "run_times": {"this_property": ["Our DFT code, r²SCAN single point with density of states (12 atoms, 250 k-points, 1,800-point k-mesh for the density of states, spin-polarised): 96 s on 16 vCPUs (AMD EPYC)."]}}